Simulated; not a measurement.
{"material": "amorphous SiO₂/largely crystalline HfO₂ with an oxide layer of 75% Eu and 25% La", "family": "dipole layers between amorphous silica and largely crystalline hafnia", "design": {"dopant": "Eu", "codopant": "La", "share": 25}, "added_cations_1e14_per_cm2": {"Eu": 5.44, "La": 1.81}, "method": "Learned potentials made this structure. NEP89 quenched the two films, and PET-MAD relaxed them, and then, with every mass set to 25 u, melted the middle of the stack at 5000 K, held it at 3200 K for 4.5 ps, cooled it to 1400 K in 9 ps and then to 100 K, and relaxed it. r²SCAN in VASP at 420 eV (PAW, Γ point, dipole correction) then relaxed it for up to 12 steps, towards 0.12 eV/Å. Atoms tagged 0 stayed where the potentials put them, and those tagged 2 moved as one body. A threshold shift is the vacuum step of a blank, which is the same stack with a layer of HfO₂, less this stack's. The learned potential is poor for open 4f shells, so it melted Y in place of Eu, and only the DFT relaxation tells the two apart. There Eu is trivalent, with its 4f electrons held in the core, so their levels are left out of the gap. Our DFT code has no PAW file of Eu, Gd or Yb with 4f in the core, so VASP calculated these cells. The undoped ones are our DFT code's.", "check_against_measurements": "This method missed its check: for six elements, differences between mean shifts were 0.32 V off, where 0.25 was allowed and predicting no change gives 0.44. That supports a large change's direction, and not its size. The other quantities are unchecked. No measured shift was compared for Eu.", "limits": "There is no silicon channel, gate metal or fixed charge, and the layer was put at the interface by hand. The potentials have no explicit long-range electrostatics. PET-MAD's energies favour large dipoles more than r²SCAN's do, so it probably exaggerates differences between layers. The slab's free faces can set its gap. The melt's height is fixed by an assumed volume for each oxide, which the added thickness mostly repeats.", "note": "This is one small glass. Its step scatters from glass to glass by 0.6 to 1.2 V, depending on the layer, so only the mean of many is a prediction. A state's shares are of its weight inside VASP's PAW spheres, and another division would give other shares.", "zero_of_the_shifts": "The blank only adds HfO₂ to HfO₂, which should shift nothing, yet its vacuum step lies 0.26 ± 0.05 V from that of the stack with no layer, for an unknown cause. So the zero of these shifts is unsure by about that much, and those from the blank were mostly more negative than the measured ones.", "threshold_shift_of_all_cells_V": {"mean": -0.453, "standard_error": 0.068, "cells": 128, "mean_from_the_stack_with_no_layer": -0.188}, "r2SCAN": {"vacuum_step_hafnia_less_silica_eV": -0.498, "slab_gap_eV": 4.28, "highest_filled_state_shares": {"O": 0.94, "Si": 0.0, "Hf": 0.06, "Eu": 0.0, "La": 0.0}, "lowest_empty_state_shares": {"O": 0.16, "Si": 0.0, "Hf": 0.83, "Eu": 0.01, "La": 0.01}, "threshold_shift_V": -1.091, "largest_force_left_eV_per_angstrom": 0.231, "dopants": {"Eu": {"effective_coordination_number": 5.71, "oxygen_bond_angstrom": 2.325, "share_of_its_oxygens_on_Si": 0.54, "share_of_its_oxygens_on_Hf": 0.46}, "La": {"effective_coordination_number": 5.25, "oxygen_bond_angstrom": 2.456, "share_of_its_oxygens_on_Si": 0.2, "share_of_its_oxygens_on_Hf": 0.7}}, "Si_O_Si_bridges": 41, "oxygens_on_one_Si": 14, "O_O_bonds": 0}, "structure_from_the_learned_potentials": {"cell_angstrom": [10.5, 10.5, 29.0], "elements": "O Si O O Si O O O O O O O Si Si O O Si Si O O Si O O O O O O Si Si O Si Si O Si Si Si O Si O O O Si Si O O O O O Si Si O O Si Si O O O O O O Si O O O O Si O O O O Si O O O O Hf O O Hf O O O O O O O Hf O O O O O O Hf O O O O Hf O O O Hf Hf O O Hf Hf O O O O O O O O Hf O Hf O Hf Hf O Hf O Hf O Hf O Hf Hf O Hf O O Hf O Hf Hf O O Hf O Hf Eu La O O O O Eu O La Eu O O O O Eu Eu Eu O O O", "tags": "11101010001001110000010010011111101100010101111100010010000101001011001012222211221111222121212211221211112221111112122212222121211121212221121111111111111111111111", "positions_angstrom": [[2.635, 5.544, 9.959], [2.482, 5.182, 13.69], [10.267, 1.664, 10.217], [10.174, 3.996, 5.088], [9.912, 0.252, 13.31], [6.128, 1.006, 5.565], [5.406, 1.341, 9.834], [4.032, 7.667, 8.189], [0.287, 7.834, 7.403], [8.171, 8.088, 7.753], [9.451, 1.567, 14.118], [9.475, 1.37, 5.479], [5.433, 10.312, 6.46], [3.025, 4.115, 9.318], [9.062, 0.225, 11.862], [8.71, 9.489, 17.455], [9.619, 8.668, 8.153], [2.504, 10.096, 6.721], [2.319, 4.42, 5.466], [2.261, 8.677, 5.919], [0.765, 8.012, 5.859], [7.126, 6.923, 9.902], [1.303, 0.606, 6.348], [10.314, 9.224, 5.248], [6.386, 8.309, 11.915], [5.412, 8.695, 6.142], [7.575, 3.194, 5.389], [2.711, 6.662, 11.11], [4.834, 8.601, 11.722], [4.106, 3.441, 10.296], [7.252, 6.978, 11.54], [8.734, 1.563, 10.97], [10.068, 4.237, 9.741], [4.936, 7.294, 6.885], [4.234, 1.848, 10.771], [0.569, 3.094, 10.298], [6.409, 2.52, 7.692], [6.594, 1.3, 8.753], [6.242, 6.45, 7.332], [1.774, 3.091, 9.238], [8.523, 5.543, 8.311], [9.123, 7.714, 13.76], [10.264, 0.127, 6.132], [7.922, 1.212, 9.613], [0.912, 3.313, 11.824], [4.342, 9.501, 12.938], [0.954, 0.36, 12.787], [6.864, 5.578, 12.219], [9.132, 2.937, 5.796], [0.816, 5.0, 5.72], [6.099, 10.469, 7.943], [2.229, 8.06, 10.267], [6.217, 2.586, 6.066], [9.75, 4.507, 8.185], [4.181, 7.09, 11.607], [9.269, 3.171, 7.4], [0.504, 5.069, 7.318], [4.152, 6.164, 6.008], [0.719, 6.55, 5.155], [4.469, 9.277, 10.252], [3.755, 4.588, 6.239], [4.749, 1.959, 12.293], [2.544, 9.824, 8.313], [3.454, 4.271, 7.802], [1.346, 4.107, 14.096], [7.463, 6.754, 8.324], [2.786, 1.122, 10.885], [8.256, 2.817, 11.844], [3.888, 0.28, 6.319], [4.923, 3.544, 5.74], [3.375, 8.709, 9.217], [9.679, 10.195, 7.595], [3.922, 0.617, 20.219], [2.62, 2.386, 21.892], [10.394, 2.377, 22.087], [4.024, 7.627, 22.382], [2.652, 0.628, 23.843], [7.904, 0.629, 23.844], [4.623, 10.06, 14.855], [3.746, 4.202, 13.309], [10.388, 5.874, 22.092], [7.898, 4.128, 23.858], [4.075, 2.276, 18.127], [6.573, 9.421, 18.741], [0.556, 7.56, 16.369], [9.211, 2.507, 17.911], [9.271, 4.124, 22.383], [2.648, 4.126, 23.853], [0.213, 0.622, 23.902], [4.754, 0.043, 16.984], [2.611, 5.871, 21.895], [3.583, 5.802, 17.778], [7.861, 5.872, 21.897], [9.771, 5.975, 19.29], [7.871, 2.388, 21.897], [10.394, 9.372, 22.084], [4.014, 4.166, 20.292], [3.574, 7.619, 20.203], [1.362, 2.376, 23.475], [7.901, 7.625, 23.848], [1.126, 6.909, 19.607], [5.459, 7.632, 23.912], [7.0, 8.756, 16.442], [0.64, 3.143, 17.805], [2.028, 3.031, 16.465], [9.162, 4.23, 20.149], [4.024, 4.128, 22.382], [6.613, 2.38, 23.48], [5.14, 9.376, 22.091], [8.939, 0.667, 20.25], [1.61, 4.074, 19.386], [8.554, 6.596, 17.787], [2.293, 9.218, 18.029], [6.692, 1.991, 18.703], [8.989, 7.569, 20.282], [0.209, 7.625, 23.907], [8.299, 2.44, 19.678], [5.464, 0.628, 23.905], [9.276, 7.623, 22.38], [5.457, 4.128, 23.911], [8.46, 9.332, 19.55], [4.03, 0.63, 22.379], [2.649, 7.625, 23.85], [6.608, 5.877, 23.483], [5.145, 2.381, 22.09], [9.602, 6.063, 16.119], [5.137, 5.88, 22.096], [1.902, 8.784, 19.906], [2.618, 9.375, 21.894], [2.917, 5.734, 19.632], [0.211, 9.352, 17.197], [3.721, 1.429, 14.865], [1.36, 9.372, 23.475], [0.052, 9.38, 19.23], [7.87, 9.375, 21.895], [2.941, 2.463, 19.78], [0.206, 4.124, 23.909], [9.281, 0.624, 22.377], [6.611, 9.377, 23.477], [8.161, 7.589, 15.142], [1.472, 1.565, 18.801], [1.357, 5.872, 23.479], [5.203, 8.152, 15.884], [5.315, 0.562, 18.723], [2.529, 2.095, 13.124], [4.112, 3.951, 16.194], [9.71, 9.238, 13.915], [6.198, 3.356, 14.991], [10.023, 6.379, 14.046], [0.106, 5.112, 17.603], [3.022, 7.57, 16.422], [0.488, 0.556, 16.385], [7.966, 2.077, 15.864], [9.826, 4.09, 13.33], [3.009, 5.958, 14.991], [8.663, 7.474, 12.222], [6.786, 10.308, 15.313], [9.085, 4.212, 15.386], [2.612, 0.845, 16.773], [0.884, 10.199, 10.644], [5.912, 3.746, 12.881], [1.95, 6.156, 12.437], [10.018, 8.842, 9.69], [2.84, 9.465, 15.407]]}, "structure_after_r2SCAN": {"cell_angstrom": [10.5, 10.5, 29.0], "elements": "O Si O O Si O O O O O O O Si Si O O Si Si O O Si O O O O O O Si Si O Si Si O Si Si Si O Si O O O Si Si O O O O O Si Si O O Si Si O O O O O O Si O O O O Si O O O O Si O O O O Hf O O Hf O O O O O O O Hf O O O O O O Hf O O O O Hf O O O Hf Hf O O Hf Hf O O O O O O O O Hf O Hf O Hf Hf O Hf O Hf O Hf O Hf Hf O Hf O O Hf O Hf Hf O O Hf O Hf Eu La O O O O Eu O La Eu O O O O Eu Eu Eu O O O", "tags": "11101010001001110000010010011111101100010101111100010010000101001011001012222211221111222121212211221211112221111112122212222121211121212221121111111111111111111111", "positions_angstrom": [[2.606, 5.503, 9.966], [2.37, 5.184, 13.662], [10.25, 1.641, 10.192], [10.174, 3.996, 5.088], [9.805, 0.258, 13.343], [6.128, 1.006, 5.565], [5.429, 1.331, 9.859], [4.032, 7.667, 8.189], [0.287, 7.834, 7.403], [8.171, 8.088, 7.753], [9.261, 1.575, 14.092], [9.475, 1.37, 5.479], [5.433, 10.312, 6.46], [3.001, 4.085, 9.307], [9.028, 0.208, 11.844], [8.487, 9.452, 17.454], [9.619, 8.668, 8.153], [2.504, 10.096, 6.721], [2.319, 4.42, 5.466], [2.261, 8.677, 5.919], [0.765, 8.012, 5.859], [7.105, 6.931, 9.894], [1.303, 0.606, 6.348], [10.314, 9.224, 5.248], [6.334, 8.272, 11.928], [5.412, 8.695, 6.142], [7.575, 3.194, 5.389], [2.66, 6.636, 11.099], [4.785, 8.57, 11.736], [4.082, 3.398, 10.275], [7.258, 6.99, 11.524], [8.718, 1.533, 10.929], [10.064, 4.23, 9.735], [4.936, 7.294, 6.885], [4.22, 1.81, 10.766], [0.55, 3.068, 10.27], [6.409, 2.52, 7.692], [6.594, 1.3, 8.753], [6.242, 6.45, 7.332], [1.75, 3.061, 9.202], [8.523, 5.543, 8.311], [9.016, 7.73, 13.773], [10.264, 0.127, 6.132], [7.94, 1.168, 9.563], [0.879, 3.298, 11.791], [4.278, 9.475, 12.935], [0.861, 0.372, 12.864], [6.954, 5.57, 12.21], [9.132, 2.937, 5.796], [0.816, 5.0, 5.72], [6.099, 10.469, 7.943], [2.203, 8.021, 10.236], [6.217, 2.586, 6.066], [9.75, 4.507, 8.185], [4.13, 7.058, 11.612], [9.269, 3.171, 7.4], [0.504, 5.069, 7.318], [4.152, 6.164, 6.008], [0.719, 6.55, 5.155], [4.434, 9.252, 10.267], [3.755, 4.588, 6.239], [4.699, 1.934, 12.298], [2.544, 9.824, 8.313], [3.454, 4.271, 7.802], [1.231, 4.111, 14.057], [7.463, 6.754, 8.324], [2.768, 1.084, 10.855], [8.216, 2.804, 11.756], [3.888, 0.28, 6.319], [4.923, 3.544, 5.74], [3.355, 8.695, 9.213], [9.679, 10.195, 7.595], [3.672, 0.535, 20.175], [2.324, 2.291, 21.836], [10.098, 2.283, 22.031], [3.728, 7.532, 22.326], [2.356, 0.534, 23.787], [7.608, 0.534, 23.787], [4.492, 10.028, 14.87], [3.635, 4.232, 13.226], [10.092, 5.779, 22.035], [7.602, 4.033, 23.802], [3.856, 2.189, 18.118], [6.345, 9.363, 18.696], [0.347, 7.495, 16.377], [9.018, 2.435, 17.909], [8.975, 4.029, 22.326], [2.352, 4.031, 23.797], [-0.082, 0.528, 23.846], [4.469, -0.132, 17.02], [2.316, 5.777, 21.839], [3.382, 5.684, 17.797], [7.566, 5.777, 21.841], [9.488, 5.914, 19.279], [7.575, 2.293, 21.841], [10.099, 9.277, 22.027], [3.745, 4.072, 20.262], [3.286, 7.533, 20.163], [1.066, 2.282, 23.418], [7.605, 7.53, 23.792], [0.853, 6.817, 19.574], [5.164, 7.537, 23.856], [6.829, 8.698, 16.453], [0.418, 3.138, 17.776], [1.798, 3.007, 16.432], [8.886, 4.15, 20.109], [3.728, 4.034, 22.326], [6.317, 2.285, 23.423], [4.845, 9.282, 22.034], [8.661, 0.582, 20.214], [1.372, 4.0, 19.36], [8.311, 6.589, 17.746], [1.996, 9.162, 18.004], [6.482, 1.903, 18.621], [8.715, 7.488, 20.25], [-0.086, 7.531, 23.851], [8.053, 2.354, 19.636], [5.168, 0.534, 23.849], [8.98, 7.528, 22.323], [5.161, 4.033, 23.855], [8.208, 9.253, 19.526], [3.734, 0.535, 22.322], [2.353, 7.53, 23.794], [6.312, 5.782, 23.426], [4.849, 2.286, 22.033], [9.393, 6.036, 16.113], [4.842, 5.785, 22.04], [1.619, 8.688, 19.874], [2.323, 9.281, 21.838], [2.648, 5.642, 19.614], [-0.037, 9.266, 17.193], [3.651, 1.411, 14.899], [1.065, 9.278, 23.418], [-0.217, 9.281, 19.229], [7.575, 9.281, 21.839], [2.686, 2.376, 19.744], [-0.089, 4.029, 23.852], [8.985, 0.53, 22.321], [6.315, 9.282, 23.42], [8.002, 7.591, 15.109], [1.213, 1.527, 18.744], [1.061, 5.777, 23.422], [5.066, 8.1, 15.829], [5.079, 0.494, 18.691], [2.46, 2.095, 13.12], [3.948, 3.885, 16.24], [9.584, 9.255, 13.954], [6.037, 3.342, 15.041], [9.887, 6.381, 14.07], [-0.16, 5.08, 17.616], [2.881, 7.542, 16.442], [0.209, 0.424, 16.293], [7.802, 2.033, 15.88], [9.669, 4.109, 13.265], [2.898, 5.924, 14.979], [8.647, 7.539, 12.201], [6.603, 10.303, 15.394], [8.936, 4.189, 15.38], [2.354, 0.775, 16.715], [0.861, 10.144, 10.704], [5.829, 3.778, 12.9], [1.849, 6.185, 12.419], [9.981, 8.799, 9.697], [2.692, 9.416, 15.3]]}, "run_times": ["melt and quench of 2 cells with the learned potential PET-MAD, 64 runs (164 atoms): 1,841 to 7,386 s each on 4 vCPUs (AMD EPYC, Intel Xeon).", "r²SCAN relaxation in VASP, 128 runs (164 atoms): 1,684 to 7,032 s each on 16 vCPUs (AMD EPYC, Intel Xeon).", "HSE06 single point in VASP, 4 runs (164 atoms): 1,469 to 5,395 s each on 16 vCPUs (AMD EPYC, Intel Xeon)."]}